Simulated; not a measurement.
{"formula": "V5CrFe2", "space_group": "I4/mmm", "property": "plasma frequency and Fermi velocity", "method": {"name": "r²SCAN", "program": "The DFT code and BoltzTraP2 26.3.1", "known_error": "In our tests on 28 metals, its plasma frequencies missed the measured ones by 13% in the median and were mostly too high, most of all in the magnets Fe and FeSn, at 1.7 and 2.6 times the measured."}, "notes": ["BoltzTraP2 interpolated the bands from 1237 irreducible k-points. The sums over the Fermi surface are at 300 K, without spin–orbit coupling. The plasma frequency is Drude's, unscreened. All electrons are taken to have one mean free path λ, which isn't calculated. Correlations that make electrons heavier are left out.", "These are the figures of the magnetic order that is given, and can change much with that order.", "The remaining notes are on the crystal's structure and ground state.", "r²SCAN can give a metal moments that are too large, or that the real one lacks, and can choose the wrong order."], "values": {"plasma_frequency_eV": 4.58, "rms_fermi_velocity_1e5_m_per_s": 4.57, "resistivity_times_mean_free_path_1e-16_ohm_m2": 11.3, "lowest_plasma_frequency_eV": 4.37, "highest_plasma_frequency_eV": 4.68, "resistivity_times_mean_free_path_along_best_axis_1e-16_ohm_m2": 10.8, "resistivity_times_mean_free_path_along_worst_axis_1e-16_ohm_m2": 12.6, "spin_polarisation_of_current_percent": -24}, "structure": {"cell": {"a": 4.176, "c": 11.67}, "sites": [["V", "2a", 0, 0, 0], ["V", "8g", 0, 0.5, 0.1256], ["Cr", "2b", 0, 0, 0.5], ["Fe", "4e", 0, 0, 0.2506]], "relaxed_in": "r²SCAN", "starting_structure": "a calculated one from the Alexandria database"}, "ground_state": {"method": "r²SCAN", "program": "dft", "energy_above_hull_meV_per_atom": 0, "magnetic_order": "ferrimagnetic"}, "notes_on_the_results": {"notes": ["The plasma frequency is 4.68 eV in the ab plane and 4.37 along c, with a root mean square of 4.58.", "The resistivity times λ is 10.8 × 10⁻¹⁶ Ω m² in the ab plane and 12.6 along c, with a harmonic mean of 11.3.", "The mean plasma frequency is 2.82 eV for the majority spin and 3.61 eV for the minority spin, which add in squares. In these sums the two spins have 0.25 and 0.24 states per eV and atom, with root-mean-square velocities of 3.97 and 5.09 × 10⁵ m/s. With one relaxation time, the current's spin polarisation is 24%, in favour of the minority spin."]}, "run_times": {"this_property": ["r²SCAN single point with band energies, 8 runs (8 atoms, 864 k-points, spin-polarised): from 12 s (bands at 87 k-points) to 29 s (bands at 525 k-points) on 16 vCPUs (AMD EPYC), summing to 2.6 min.", "BoltzTraP2, band interpolation and Boltzmann transport, 4 runs (8 atoms): from 7 s (14 bands, 87 irreducible k-points) to 18 s (15 bands, 1,237 irreducible k-points) on 4 vCPUs (AMD EPYC), summing to 43 s.", "Together these used 44 vCPU-minutes."]}}